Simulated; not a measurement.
{"title": "Electromigration barriers: the Si adatom on Pt2Si(001)", "crystal": {"formula": "Pt2Si", "structure": "space group I4/mmm", "space group": "I4/mmm (139)", "r²SCAN conventional cell's edges in Å, and its angles": [3.944, 3.944, 5.959, 90.0, 90.0, 90.0]}, "face": "An ideal cut, bare and relaxed, with no search for a reconstruction or segregation. It has Si outermost. Of this plane's 2 ideal cuts it's the lowest in r²SCAN, at the exact composition. Those cuts are all between whole layers. A face with only part of its top layer wasn't among them, and can be lower.", "method": "Plane-wave PAW DFT, in a periodic slab of 80 atoms, 8.9 Å thick, with its lowest layers held, about 15 Å of vacuum and a dipole correction, at the perfect crystal's lattice at 0 K, with no spin–orbit coupling or zero-point energy. The learned potential PET-MAD proposed the starting structures, and gives none of the values. Structures and vibrations are r²SCAN's, without spin, with 0.25 eV of Gaussian smearing and k-points about 0.20 Å⁻¹ apart. Energies are single points on an interpolated mesh that is twice as fine, extrapolated from 0.15 eV of smearing to none, each with a search for lower electronic and magnetic states at 0.28 Å⁻¹. PBEsol and RPBE take those structures, scaled to their own volumes of the crystal. The smooth cutoff's middle is 570 eV in r²SCAN and 360 eV in the others. The vibrations of the saddle of hop 1 were run separately, in 10 minutes on an H100, and aren't among its listed runs.", "lab_check": "This method missed its lab check. The main method differed from 11 measured barriers of a metal's own adatom, on faces of Al, Cu, Ir, Rh and W, by 22% on average (9 too high), and gave no value for 1 more. Our limit for passing is 20%. Vacancies, formation energies and compounds' faces are unchecked.", "our_tests": "In r²SCAN, on pure metals, larger slabs moved 47 defects' easiest barriers on average by 5% of their mean size (0.29 eV at most, and 8 by over 10%), their formation energies by 10% (0.22 eV, and 22), and 39 activation energies by 4% (0.28 eV, and 7). Denser k-points moved barriers and activation energies by under 1% on average, and δD's prefactor by up to twofold. Compounds' faces weren't tested so. A search can miss a lower form or route. ", "about": "As this defect travels it carries 1 Si atom with it. A migration barrier is the highest saddle of the lowest route found on which the defect advances without end, over the lowest form that has the same atoms, which needn't lie on that route. How much it carries depends on its number too, so the activation energy adds its formation energy, with atoms taken from or given to the bulk. That is an effective energy at 300 °C, with the chemical potentials that the bulk's single defects set at the exact composition. δD is its number per area in equilibrium, with its vibrations' entropy, times its diffusion coefficient and an atom's volume, on a terrace with no steps or thermal expansion. Neither δD nor the activation energy is given where it forms for under 0.15 eV in this slab, since a face with so cheap a defect wouldn't stay as it was cut. Rates are from classical harmonic transition-state theory, with the forms in equilibrium with each other, and are poor for barriers under about 0.15 eV. All methods use r²SCAN's vibrations of all the free atoms, in which any mode under 0.5 THz counts as that, but for a saddle's unstable one. Diffusion is that of a walk on the listed hops. A hop with no prefactor of its own takes that of r²SCAN's limiting one, and a form with no vibrations of its own takes the entropy of r²SCAN's lowest. The walk's count of parallel paths can be threefold off. The temperatures stand for a working chip, an accelerated test and the hottest step in making its wiring, at zero pressure. The current's force isn't calculated here. Lengths are in Å, volumes in Å³, charges in e and moments in μB. Bader charges are rough, and are left out where the program found their basins unstable.", "search": {"about": "The potential tried the extra atom's hops, alone and in exchange with a neighbour. The defect could have at most two further misplaced atoms or empty sites, within about 5 Å, and no deeper than 1.6 Å. That width left out its displaced neighbours. A second search, from another seed, went on from the first. It sought no saddle over 7 eV. r²SCAN screened the likely hops by single points, and refined the lowest routes by climbing-image elastic bands.", "on the potential": {"forms": 2, "elastic bands": 33}, "in r²SCAN": {"single points": 7, "relaxations": 1, "elastic bands": 2}}, "supercell": [[7.8876, -7.8876, 0.0], [7.8876, 7.8876, 0.0], [0.0, 0.0, 24.0]], "top layers of the clean face, in r²SCAN": {"Si": {"mean Bader charge": 1.09}, "Pt": {"mean Bader charge": -0.94}}, "forms, with energies over each method's lowest": [{"form": 1, "energy, eV": {"r²SCAN": 0.0, "PBEsol": 0.0, "RPBE": 0.0}, "in r²SCAN": {"parts": [{"part": "Si adatom", "height over the top": 1.02, "straight beneath": "no atom", "neighbours": {"Si": "2 at 2.39", "Pt": "1 at 2.64"}, "Bader charge": 0.33}], "structure": {"elements, in order": "Si16Pt16Si17Pt32", "positions": [[1.9719, 1.9719, 6.5], [0.0, 0.0, 9.4796], [5.9157, -1.9719, 6.5], [3.9438, -3.9438, 9.4796], [5.9157, 1.9719, 6.5], [3.9438, 0.0, 9.4796], [5.9157, 5.9157, 6.5], [3.9438, 3.9438, 9.4796], [9.8595, -1.9719, 6.5], [7.8876, -3.9438, 9.4796], [9.8595, 1.9719, 6.5], [7.8876, 0.0, 9.4796], [1.9719, -1.9719, 6.5], [7.8876, 3.9438, 9.4796], [5.9157, -5.9157, 6.5], [11.8314, 0.0, 9.4796], [7.8876, -5.9157, 7.9898], [1.9719, 0.0, 7.9898], [3.9438, -1.9719, 7.9898], [5.9157, -3.9438, 7.9898], [3.9438, 1.9719, 7.9898], [5.9157, 0.0, 7.9898], [11.8314, -1.9719, 7.9898], [5.9157, 3.9438, 7.9898], [7.8876, -1.9719, 7.9898], [9.8595, -3.9438, 7.9898], [7.8876, 1.9719, 7.9898], [9.8595, 0.0, 7.9898], [7.8876, 5.9157, 7.9898], [9.8595, 3.9438, 7.9898], [11.8314, 1.9719, 7.9898], [13.8033, 0.0, 7.9898], [2.0021, 1.9714, 12.4462], [-0.0559, 0.0151, 15.4198], [5.9247, -1.9626, 12.4853], [3.9603, -3.9368, 15.3711], [5.9444, 1.9717, 12.4774], [3.9314, 0.0101, 15.3614], [5.9243, 5.906, 12.4847], [3.9309, 3.9331, 15.3604], [9.8524, -1.9621, 12.4881], [7.8346, -3.9614, 15.4193], [9.856, 1.9719, 12.4887], [7.8853, -0.0111, 15.3938], [1.9651, -1.9814, 12.4884], [7.885, 3.9546, 15.3937], [5.8907, -5.9156, 12.4599], [11.8476, -0.0071, 15.3712], [0.9086, 1.9688, 16.4065], [1.9764, -0.0063, 10.993], [7.8867, -5.9158, 11.0051], [7.9099, -5.9165, 13.9228], [1.9706, 0.0038, 13.9738], [5.9127, -3.9353, 10.9874], [3.9461, -1.9717, 10.9894], [3.9431, -1.9668, 13.977], [5.9153, -3.9497, 13.9734], [5.9185, 0.0016, 10.9856], [3.9613, 1.9718, 10.9715], [3.965, 1.9714, 13.9477], [5.9236, -0.0003, 13.9894], [5.9184, 3.942, 10.9855], [11.8334, -1.9722, 10.9892], [11.8303, -1.9772, 13.9767], [5.9233, 3.9437, 13.989], [9.864, -3.9378, 10.9927], [7.8892, -1.972, 11.0065], [7.8892, -1.9931, 14.0347], [9.8586, -3.948, 13.9717], [9.8617, 0.0019, 10.9876], [7.8954, 1.972, 10.9867], [7.8934, 1.9718, 14.0093], [9.8585, -0.0025, 13.9982], [9.8617, 3.9421, 10.9877], [7.8891, 5.9157, 11.0066], [7.8887, 5.9366, 14.0343], [9.8586, 3.9463, 13.9982], [13.8002, -0.0086, 10.9873], [11.825, 1.972, 10.9756], [11.8273, 1.9719, 13.9847], [13.802, 0.0054, 13.9726]]}}}], "hops, with energies likewise": [{"hop": 1, "from form": 1, "to form": 1, "moves": ["Si goes 1.5 Å"], "saddle, eV": {"r²SCAN": 0.13, "PBEsol": 0.04, "RPBE": 0.09}, "r²SCAN Vineyard prefactor from form 1, THz": 5.4}, {"hop": 2, "from form": 1, "to form": 1, "moves": ["Si goes 1.82 Å"], "saddle, eV": {"r²SCAN": 0.18, "PBEsol": 0.25, "RPBE": 0.19}, "r²SCAN Vineyard prefactor from form 1, THz": 2.0}], "directions": {"in any direction": {"the hops in one period of r²SCAN's route, each in some orientation and sense": [2, 1, 1], "limiting hop": {"r²SCAN": 2, "PBEsol": 2, "RPBE": 2}, "migration barrier, eV": {"r²SCAN": 0.18, "PBEsol": 0.25, "RPBE": 0.19, "spread": "0.07 eV, or 35% of their mean size"}, "activation energy, with its formation, eV": {"r²SCAN": 2.17, "PBEsol": 2.16, "RPBE": 2.0, "spread": "0.17 eV, or 8% of their mean size"}, "rates": {"r²SCAN unstable mode, i THz": 3.1, "r²SCAN Vineyard prefactor from form 1, in the fixed cell, THz": 2.0, "log10 of the passages over one such saddle each way, per second, over the number of defects in the lowest form": {"100 °C": {"r²SCAN": 9.9, "PBEsol": 8.9, "RPBE": 9.8, "spread": 1.0}, "300 °C": {"r²SCAN": 10.7, "PBEsol": 10.1, "RPBE": 10.7, "spread": 0.6}, "400 °C": {"r²SCAN": 11.0, "PBEsol": 10.4, "RPBE": 10.9, "spread": 0.6}}}, "log10 of the defect's own diffusion coefficient at 300 °C, in cm²/s": {"r²SCAN": -4.7, "PBEsol": -5.3, "RPBE": -4.8}, "log10 of δD, in cm³/s": {"100 °C": {"r²SCAN": -39.8, "PBEsol": -39.7, "RPBE": -37.5, "spread": 2.3}, "300 °C": {"r²SCAN": -29.6, "PBEsol": -29.5, "RPBE": -28.1, "spread": 1.5}, "400 °C": {"r²SCAN": -26.8, "PBEsol": -26.7, "RPBE": -25.5, "spread": 1.3}}, "limiting saddle, in r²SCAN": {"moving atoms": [{"element": "Si", "off the straight line": 0.21, "neighbours": {"Si": "2 at 2.37", "Pt": "1 at 2.59"}, "Bader charge": 0.25}], "structure": {"elements, in order": "Si16Pt16Si17Pt32", "positions": [[1.9719, 1.9719, 6.5], [0.0, 0.0, 9.4796], [5.9157, -1.9719, 6.5], [3.9438, -3.9438, 9.4796], [5.9157, 1.9719, 6.5], [3.9438, 0.0, 9.4796], [5.9157, 5.9157, 6.5], [3.9438, 3.9438, 9.4796], [9.8595, -1.9719, 6.5], [7.8876, -3.9438, 9.4796], [9.8595, 1.9719, 6.5], [7.8876, 0.0, 9.4796], [1.9719, -1.9719, 6.5], [7.8876, 3.9438, 9.4796], [5.9157, -5.9157, 6.5], [11.8314, 0.0, 9.4796], [7.8876, -5.9157, 7.9898], [1.9719, 0.0, 7.9898], [3.9438, -1.9719, 7.9898], [5.9157, -3.9438, 7.9898], [3.9438, 1.9719, 7.9898], [5.9157, 0.0, 7.9898], [11.8314, -1.9719, 7.9898], [5.9157, 3.9438, 7.9898], [7.8876, -1.9719, 7.9898], [9.8595, -3.9438, 7.9898], [7.8876, 1.9719, 7.9898], [9.8595, 0.0, 7.9898], [7.8876, 5.9157, 7.9898], [9.8595, 3.9438, 7.9898], [11.8314, 1.9719, 7.9898], [13.8033, 0.0, 7.9898], [1.9847, 1.9719, 12.476], [0.0, -0.0638, 15.4057], [5.9166, -1.9591, 12.4789], [3.962, -3.9468, 15.3655], [5.9208, 1.9719, 12.4773], [3.9254, 0.003, 15.3654], [5.9165, 5.9029, 12.4789], [3.9255, 3.9407, 15.3655], [9.8586, -1.9591, 12.479], [7.8876, -3.8801, 15.4057], [9.8544, 1.9719, 12.4773], [7.8875, 0.0114, 15.3967], [1.971, -1.9847, 12.4789], [7.8876, 3.9325, 15.3967], [5.9029, -5.9157, 12.476], [11.8496, 0.0031, 15.3655], [0.0, 1.9718, 16.6121], [1.9722, -0.0057, 10.9926], [7.8876, -5.9157, 11.0439], [7.8876, -5.9157, 14.022], [1.9657, -0.0111, 13.9788], [5.9154, -3.9381, 10.9926], [3.9438, -1.9719, 10.9857], [3.9438, -1.9719, 13.9805], [5.9218, -3.9328, 13.9789], [5.9135, 0.0036, 10.9841], [3.9451, 1.9719, 10.9745], [3.9437, 1.9719, 13.9703], [5.914, 0.0071, 13.9928], [5.9135, 3.9401, 10.9841], [11.8314, -1.9719, 10.9858], [11.8314, -1.9719, 13.9806], [5.914, 3.9367, 13.9927], [9.8598, -3.9381, 10.9926], [7.8876, -1.9702, 11.0018], [7.8876, -1.9554, 14.0063], [9.8533, -3.9328, 13.9789], [9.8617, 0.0036, 10.9841], [7.8876, 1.9719, 10.9855], [7.8876, 1.9719, 13.9942], [9.8611, 0.0071, 13.9928], [9.8617, 3.9402, 10.9841], [7.8876, 5.914, 11.0018], [7.8876, 5.8992, 14.0062], [9.8611, 3.9367, 13.9927], [13.803, -0.0057, 10.9926], [11.8301, 1.9719, 10.9746], [11.8315, 1.9719, 13.9703], [13.8094, -0.0111, 13.9789]]}}}}, "for reference, copper's adatom on (111), calculated alike": {"migration barrier, eV": {"r²SCAN": 0.05, "PBEsol": 0.05, "RPBE": 0.05}, "activation energy, with its formation, eV": {"r²SCAN": 0.94, "PBEsol": 0.99, "RPBE": 0.75}}, "doubts": ["In r²SCAN the Si vacancy on (001) forms for under 0.15 eV, so in equilibrium this face wouldn't stay as it was cut."], "run_times": ["r²SCAN relaxation of the crystal, and its stresses in each functional, in the DFT code (3 atoms): 110 s on 16 vCPUs (AMD EPYC).", "r²SCAN relaxation of the clean face in the DFT code (10 atoms): 16 s on 16 vCPUs (AMD EPYC).", "r²SCAN relaxation, 2 runs (80 to 81 atoms): 13 s each on one H100.", "r²SCAN single point, with a search for lower electronic states, in the DFT code, 4 runs (80 to 81 atoms): 26 to 48 s each on one H100.", "PBEsol single point, with a search for lower electronic states, in the DFT code, 4 runs (80 to 81 atoms): 14 to 17 s each on one H100.", "RPBE single point, with a search for lower electronic states, in the DFT code, 4 runs (80 to 81 atoms): 15 to 16 s each on one H100.", "r²SCAN vibrations in the DFT code (80 atoms): 34 s on one H100.", "search for forms and paths on a learned potential, 2 runs (81 atoms): 297 to 481 s each on 16 vCPUs (AMD EPYC, Intel Xeon).", "r²SCAN single points on proposed structures in the DFT code, 3 runs (81 atoms): 10 to 36 s each on one H100.", "r²SCAN climbing-image elastic band in the DFT code, 2 runs (81 atoms): 33 to 46 s each on one H100.", "r²SCAN vibrations, for some of the atoms, in the DFT code, 4 runs (81 atoms): 143 to 259 s each on one H100."]}